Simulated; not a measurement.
{"series": "recombinative desorption, as the site changes (reaction: Cl* + H* → HCl(g); crystal: Ge; face: (110); cover of the other sites: H)", "what_changes": "the site", "about": "These values are gathered from the members' own records, and the series may have further members that aren't given here. A pair of members is compared in the methods that have both. The methods disagree on it if two put it in opposite orders, each by more than any stated margin, and it's otherwise too close to tell if one is within that margin. Signs are counted likewise. A percentage is null where the mean size is within the margin. Agreement between methods doesn't show that they're right.", "quantities": [{"quantity": "the reaction energy, in eV", "methods_and_checks": [{"for": ["at two bonded surface atoms (Ge–Cl and Ge–H)"], "about": "Plane-wave PAW DFT on slabs in the DFT code, with no zero-point terms. A learned potential proposed the structures, r²SCAN+rVV10 converged them, and any other method is a single point on those. This sort of step missed our check against measurements. Against 6 measured barriers to the desorption of H₂ from Si, Ge and diamond, and of HCl and HBr from Ge, with zero-point terms added and the lowest of our mechanisms for each, r²SCAN+rVV10 was off by 0.33 eV on average (15% of their mean size), and too high in 4. On the same structures the error was 0.34 eV (15%) in HSE06-D3(BJ), 0.43 eV (19%) in rev-vdW-DF2, 0.49 eV (21%) in RPBE. Of 8 differences over 0.3 eV between those cases, r²SCAN+rVV10 had the right sign in 8, and was off by 0.63 eV (39%) on average. Most of the references rest on desorption peaks with an assumed prefactor, and are uncertain by about 15%. The largest misses, on diamond, are each for one mechanism. RPBE has no dispersion term, so can put a state that dispersion binds, as it does a large adsorbed molecule, far too high. The methods' agreement is therefore also counted without it. A value “on a cluster” is a hybrid's on the slab, corrected to the named method on a cluster that is cut from it, and so isn't independent of that hybrid's."}, {"for": ["at two top atoms that face each other across a trough (Ge–Cl and Ge–H)"], "about": "Plane-wave PAW DFT on slabs in the DFT code, with no zero-point terms. A learned potential proposed the structures, r²SCAN+rVV10 converged them, and any other method is a single point on those. This sort of step missed our check against measurements. Against 6 measured barriers to the desorption of H₂ from Si, Ge and diamond, and of HCl and HBr from Ge, with zero-point terms added and the lowest of our mechanisms for each, r²SCAN+rVV10 was off by 0.33 eV on average (15% of their mean size), and too high in 4. On the same structures the error was 0.34 eV (15%) in HSE06-D3(BJ), 0.43 eV (19%) in rev-vdW-DF2, 0.49 eV (21%) in RPBE. Of 8 differences over 0.3 eV between those cases, r²SCAN+rVV10 had the right sign in 8, and was off by 0.63 eV (39%) on average. Most of the references rest on desorption peaks with an assumed prefactor, and are uncertain by about 15%. The largest misses, on diamond, are each for one mechanism. RPBE has no dispersion term, so can put a state that dispersion binds, as it does a large adsorbed molecule, far too high. The methods' agreement is therefore also counted without it."}], "members": [{"member": "at two bonded surface atoms (Ge–Cl and Ge–H)", "r²SCAN+rVV10": 2.13, "CCSD(T) on a cluster": 2.13, "HSE06-D3(BJ)": 2.13, "rev-vdW-DF2": 1.72, "RPBE": 1.34, "ωB97M-V on a cluster": 2.19}, {"member": "at two top atoms that face each other across a trough (Ge–Cl and Ge–H)", "r²SCAN+rVV10": 2.39, "HSE06-D3(BJ)": 2.46, "rev-vdW-DF2": 2.17, "RPBE": 1.77}], "agreement": {"margin": 0.03, "all methods but CCSD(T) on a cluster and RPBE and ωB97M-V on a cluster": {"on_each_member's_sign": {"agree": 2, "disagree": 0}, "on_each_pair's_order": {"agree": 1, "disagree": 0}}, "all methods": {"on_each_member's_sign": {"agree": 2, "disagree": 0}, "on_each_pair's_order": {"agree": 1, "disagree": 0}}, "HSE06-D3(BJ) against r²SCAN+rVV10": {"on_each_member's_sign": {"agree": 2, "disagree": 0}, "on_each_pair's_order": {"agree": 1, "disagree": 0}, "mean_difference": 0.035, "mean_absolute_difference_as_percent_of_the_mean_size": 1.5, "mean_absolute_difference_in_changes_between_members_as_percent_of_their_mean_size": 26.9}, "rev-vdW-DF2 against r²SCAN+rVV10": {"on_each_member's_sign": {"agree": 2, "disagree": 0}, "on_each_pair's_order": {"agree": 1, "disagree": 0}, "mean_difference": -0.315, "mean_absolute_difference_as_percent_of_the_mean_size": 13.9, "mean_absolute_difference_in_changes_between_members_as_percent_of_their_mean_size": 73.1}, "RPBE against r²SCAN+rVV10": {"on_each_member's_sign": {"agree": 2, "disagree": 0}, "on_each_pair's_order": {"agree": 1, "disagree": 0}, "mean_difference": -0.705, "mean_absolute_difference_as_percent_of_the_mean_size": 31.2, "mean_absolute_difference_in_changes_between_members_as_percent_of_their_mean_size": 65.4}}}]}